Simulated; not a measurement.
{"formula": "Tb2NiAs2", "space_group": "P6_3/mmc", "property": "Bader charges", "method": {"name": "r²SCAN, with Bader's analysis of the density", "program": "our DFT code", "known_error": "In our tests on ten compounds of lanthanides with 4f in the core, our DFT code's charge on the lanthanide was 0.03 to 0.08 e higher than VASP's, and no other element's differed by more."}, "notes": ["Sites are numbered by element in the order of the structure's list, and are given only where an element's atoms differ by 0.05 e or more.", "A Bader charge is not an oxidation state: in a salt it's usually smaller, and in an alloy it also counts how the atoms share the space.", "Our own script averages the atoms' charges, and gives any maximum of the density on a bond between two like atoms of a non-metal or metalloid to those atoms.", "Electrons between the atoms, as in an electride, count as an atom's unless the density has a maximum there.", "The remaining notes are on the crystal's structure and ground state.", "Tb is calculated as trivalent, with its 4f electrons held in the core, so their moment and levels are left out. Its PAW file is pslibrary's, regenerated with an added f projector that was set by agreement with VASP."], "values": {"mean_charges_e": {"Tb": 1.68, "Ni": -0.42, "As": -1.46}, "charges_of_unlike_sites_e": {"As1": -1.72, "As2": -1.21}, "mean_basin_volumes_Å3": {"Tb": 16.9, "Ni": 15.2, "As": 27.3}}, "structure": {"cell": {"a": 4.086, "c": 14.331}, "sites": [["Tb", "4f", "1/3", "2/3", 0.6175], ["Ni", "2b", 0, 0, 0.25], ["As", "2a", 0, 0, 0], ["As", "2c", "1/3", "2/3", 0.25]], "relaxed_in": "r²SCAN", "starting_structure": "a calculated one from the Materials Project"}, "ground_state": {"method": "r²SCAN", "program": "our DFT code", "energy_above_hull_meV_per_atom": 28, "magnetic_order_without_4f_moments": "none"}, "run_times": {"this_property": ["Our DFT code, r²SCAN single point with Bader charges (10 atoms, 576 k-points): 49 s on 4 vCPUs (AMD EPYC)."]}}